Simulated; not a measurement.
{"material": "TiN(001) on Ca-ended CaZrO₃(010) (orthorhombic perovskite structure)", "family": "metal films on oxides and halides", "design": {"metal": "TiN(001)", "substrate": "CaZrO3(010):Ca"}, "interface": "TiN(001) on Ca-ended CaZrO₃(010) (orthorhombic perovskite structure)", "metal_structure": "rock salt", "model": "A clean film on a clean face, at 0 K. It is strained to a common cell with at least six of its atoms to a layer, and never to a smaller one or a multiple of that, even where the two lattices match, so it usually meets the face at many different sites. The work of adhesion is the work to part them, or twice the metal's surface energy if that is less. The contact angle follows from it by the Young–Dupré equation.", "method": "r²SCAN+rVV10 with PAW at 450 eV, in the DFT code. The learned potential PET-MAD searched for the face's reconstruction and the film's placing, and DFT relaxed the lowest that it found, with the ceramic's lower half held and the film's outer layers rigid. There is no dipole correction. Each material's crystal and surface energy, and an insulator's band edges, were calculated once beforehand, and aren't among this design's timed runs.", "check_against_measurements": {"summary": "The work of adhesion was compared with published wetting, mostly read at second hand (Harding 1970, Ogino 1973, Li 1992, Gladkikh 2015, and others). Nearly all is of liquid drops, whose works were divided by 0.78, the median ratio of the liquids' measured tensions to the calculated surface energies. On 46 pairs, changes were 0.73 J/m² off, against 0.84 for predicting none, but changes of substrate alone were no better than predicting none, and Fe, Co and Ni on silica came out about 1 J/m² too low. So the least change is supported only for a change of metal. A single contact angle, fitted to all pairs, does better, at 0.60. Pairs that reacted in the laboratory were left out, though some are allowed here, such as Ti on MgO. The angle was not scored, and the height and the barrier are unchecked. Three pairs that were found later, on Y₂O₃ and BaTiO₃, were missed by 0.4 to 0.6 J/m², and leave those figures nearly as they are. Only 16 of the listed crystals were compared, so the rest are unchecked, as are films of Sb, Bi and compounds.", "properties": {"work of adhesion": {"bar": "missed, with an error in a change of 0.73 J/m² where at most 0.45 was allowed, and 73% of signs right where 80% were needed", "least_change_taken_as_resolved": "0.8 J/m²"}}, "failed": {"a work of adhesion's change between two substrates": "an error in a change of 0.68 J/m², against a bar of 0.45 and 0.60 for predicting no change"}}, "known_limit": "The work to part is the strained film's, while the metal's surface energy is the unstrained one. The contact angle, the cap on the work of adhesion and any interface energy therefore mix the two, and may be biased where the strain changes the film's area by over 5%, as it does in this cell. The size of that bias wasn't calculated.", "warnings": ["This face's ending names its highest atoms, or an ionic crystal's highest cation, which needn't make up its whole outer plane.", "A barrier below about 1 eV may be no barrier at all, since r²SCAN's Fermi level stops near its own conduction edge, which lies up to 0.8 eV below HSE06's.", "The film is perfectly ordered, and none of its elements is let gather at a face. Its contact angle is only formal."], "work_of_adhesion_J_per_m2": 1.01, "work_to_part_J_per_m2": 1.01, "work_to_part_before_sides_relax_J_per_m2": 1.61, "work_to_part_by_PET_MAD_J_per_m2": 0.63, "given_back_as_sides_relax_J_per_m2": {"film": 0.53, "ceramic": 0.07}, "contact_angle_degrees": 116, "metal_surface_energy_J_per_m2": 1.78, "ceramic_surface_energy_mean_of_both_faces_J_per_m2": 1.48, "first_layer_above_highest_ceramic_atom_angstrom": 2.28, "first_layer_to_nearest_ceramic_atom": {"N–Ca": {"least_angstrom": 2.88, "mean_angstrom": 2.9, "film_atoms": 4, "film_atoms_near_the_least": 4, "near_means_within_angstrom": 0.35}, "N–O": {"least_angstrom": 2.85, "mean_angstrom": 2.97, "film_atoms": 4, "film_atoms_near_the_least": 4, "near_means_within_angstrom": 0.35}, "N–Zr": {"least_angstrom": 4.48, "mean_angstrom": 4.57, "film_atoms": 4, "film_atoms_near_the_least": 4, "near_means_within_angstrom": 0.35}, "Ti–Ca": {"least_angstrom": 2.86, "mean_angstrom": 3.04, "film_atoms": 4, "film_atoms_near_the_least": 2, "near_means_within_angstrom": 0.35}, "Ti–O": {"least_angstrom": 2.18, "mean_angstrom": 2.84, "film_atoms": 4, "film_atoms_near_the_least": 2, "near_means_within_angstrom": 0.35}, "Ti–Zr": {"least_angstrom": 4.17, "mean_angstrom": 4.66, "film_atoms": 4, "film_atoms_near_the_least": 2, "near_means_within_angstrom": 0.35}}, "in_the_top_angstrom_of_a_cell_of_the_bare_face": "2 O and 2 Ca", "area_angstrom2": 32.0, "film_principal_strains": [-0.0368, -0.0687], "angle_as_laid_between_film_shortest_in_plane_bond_and_face_shortest_repeat_degrees": 46.0, "k_mesh": [5, 5, 1], "electron_barrier_with_HSE06_edges_eV": 0.74, "ceramic_HSE06_gap_on_its_mesh_eV": 5.66, "barrier_range_over_the_middle_atoms_eV": 0.16, "barrier_definition": "The bulk's HSE06 conduction edge, lined up on the electrostatic potential at the slab's middle atoms, less the slab's r²SCAN+rVV10 Fermi level. The range is the span of those atoms' line-ups. That span is between single sites of a thin, relaxed slab, and isn't the mean's error. In 173 test designs the innermost atoms alone moved the mean by at most about 0.25 eV.", "bulk_HSE06_and_r2SCAN_edges_seconds_on_16_CPUs": 69, "crystals": ["CaZrO₃ is indexed in Pnma, with a = 5.755 Å, b = 7.991 Å, c = 5.565 Å, as DFT relaxed it. It started from the Crystallography Open Database's entry 1532747, which PET-MAD relaxed first."], "structure_relaxed_by_PET_MAD": {"cell_angstrom": [[5.565, 0.0, 0.0], [0.0, 5.755, 0.0], [0.0, 0.0, 34.208]], "elements": ["Ca", "Ca", "O", "O", "O", "O", "Zr", "Zr", "O", "O", "Ca", "Ca", "O", "O", "O", "O", "Zr", "Zr", "O", "O", "Ca", "Ca", "O", "O", "O", "O", "Zr", "Zr", "O", "O", "Ca", "Ca", "O", "O", "O", "O", "Zr", "Zr", "O", "O", "Ti", "Ti", "Ti", "Ti", "N", "N", "N", "N", "Ti", "Ti", "Ti", "Ti", "N", "N", "N", "N", "Ti", "Ti", "Ti", "Ti", "N", "N", "N", "N", "Ti", "Ti", "Ti", "Ti", "N", "N", "N", "N"], "positions_angstrom": [[2.897, 5.438, 19.655], [5.458, 2.552, 19.656], [3.157, 3.181, 19.923], [5.178, 0.301, 19.92], [1.754, 1.109, 18.263], [1.02, 3.981, 18.254], [2.748, 2.878, 17.89], [0.034, 5.753, 17.891], [3.81, 4.7, 17.552], [4.533, 1.82, 17.554], [2.822, 0.294, 15.849], [5.527, 3.17, 15.852], [2.215, 2.642, 15.884], [0.567, 5.521, 15.884], [4.469, 1.711, 14.357], [3.879, 4.589, 14.356], [-0.012, -0.007, 13.857], [2.795, 2.868, 13.856], [1.082, 3.999, 13.464], [1.703, 1.12, 13.465], [2.706, 5.455, 11.866], [0.076, 2.578, 11.866], [3.387, 3.12, 11.866], [4.96, 0.242, 11.866], [1.654, 1.182, 10.366], [1.128, 4.059, 10.365], [2.785, 2.863, 9.888], [5.562, 5.741, 9.888], [3.899, 4.584, 9.385], [4.448, 1.706, 9.384], [2.939, 0.254, 7.749], [5.408, 3.131, 7.749], [2.148, 2.656, 7.872], [0.634, 5.534, 7.872], [4.364, 1.574, 6.319], [3.983, 4.452, 6.319], [0.129, 0.012, 5.963], [2.654, 2.89, 5.963], [1.073, 3.999, 5.5], [1.71, 1.121, 5.5], [2.787, 3.254, 22.097], [2.76, 6.17, 22.503], [5.559, 3.293, 22.503], [5.534, 6.132, 22.113], [4.172, 1.839, 22.225], [4.146, 4.717, 22.224], [1.364, 1.84, 22.075], [1.391, 4.716, 22.083], [4.158, 4.717, 24.428], [4.16, 1.839, 24.43], [1.378, 4.717, 24.407], [1.375, 1.84, 24.406], [2.769, 3.277, 24.364], [2.768, 6.156, 24.477], [5.552, 3.278, 24.478], [5.552, 6.155, 24.365], [2.768, 3.28, 26.596], [2.768, 6.157, 26.596], [5.551, 3.28, 26.596], [5.551, 6.157, 26.596], [4.16, 1.841, 26.596], [4.16, 4.719, 26.596], [1.377, 1.841, 26.596], [1.377, 4.719, 26.596], [4.16, 4.718, 28.708], [4.16, 1.841, 28.708], [1.377, 4.718, 28.708], [1.377, 1.841, 28.708], [2.768, 3.28, 28.708], [2.768, 6.157, 28.708], [5.551, 3.28, 28.708], [5.551, 6.157, 28.708]]}, "structure_relaxed_by_DFT": {"cell_angstrom": [[5.565, 0.0, 0.0], [0.0, 5.755, 0.0], [0.0, 0.0, 34.208]], "elements": ["Ca", "Ca", "O", "O", "O", "O", "Zr", "Zr", "O", "O", "Ca", "Ca", "O", "O", "O", "O", "Zr", "Zr", "O", "O", "Ca", "Ca", "O", "O", "O", "O", "Zr", "Zr", "O", "O", "Ca", "Ca", "O", "O", "O", "O", "Zr", "Zr", "O", "O", "Ti", "Ti", "Ti", "Ti", "N", "N", "N", "N", "Ti", "Ti", "Ti", "Ti", "N", "N", "N", "N", "Ti", "Ti", "Ti", "Ti", "N", "N", "N", "N", "Ti", "Ti", "Ti", "Ti", "N", "N", "N", "N"], "positions_angstrom": [[2.896, 5.417, 19.671], [5.446, 2.536, 19.672], [3.17, 3.164, 19.898], [5.165, 0.286, 19.897], [1.766, 1.081, 18.248], [1.007, 3.957, 18.245], [2.743, 2.864, 17.892], [0.031, 5.742, 17.894], [3.825, 4.668, 17.519], [4.513, 1.79, 17.519], [2.841, 0.301, 15.875], [5.502, 3.178, 15.876], [2.194, 2.644, 15.87], [0.583, 5.522, 15.87], [4.468, 1.726, 14.347], [3.876, 4.603, 14.347], [-0.004, -0.002, 13.872], [2.784, 2.876, 13.872], [1.089, 4.018, 13.426], [1.691, 1.14, 13.426], [2.706, 5.455, 11.866], [0.076, 2.578, 11.866], [3.387, 3.12, 11.866], [4.96, 0.242, 11.866], [1.654, 1.182, 10.366], [1.128, 4.059, 10.365], [2.785, 2.863, 9.888], [5.562, 5.741, 9.888], [3.899, 4.584, 9.385], [4.448, 1.706, 9.384], [2.939, 0.254, 7.749], [5.408, 3.131, 7.749], [2.148, 2.656, 7.872], [0.634, 5.534, 7.872], [4.364, 1.574, 6.319], [3.983, 4.452, 6.319], [0.129, 0.012, 5.963], [2.654, 2.89, 5.963], [1.073, 3.999, 5.5], [1.71, 1.121, 5.5], [2.794, 3.243, 22.043], [2.756, 6.178, 22.427], [5.57, 3.301, 22.428], [5.534, 6.122, 22.054], [4.179, 1.835, 22.205], [4.147, 4.713, 22.204], [1.363, 1.839, 22.035], [1.399, 4.716, 22.039], [4.159, 4.716, 24.366], [4.166, 1.838, 24.367], [1.384, 4.714, 24.335], [1.377, 1.837, 24.332], [2.77, 3.274, 24.361], [2.77, 6.156, 24.426], [5.556, 3.278, 24.426], [5.555, 6.152, 24.36], [2.771, 3.275, 26.567], [2.771, 6.153, 26.567], [5.553, 3.275, 26.567], [5.553, 6.153, 26.567], [4.162, 1.837, 26.567], [4.162, 4.714, 26.567], [1.38, 1.837, 26.567], [1.38, 4.714, 26.567], [4.162, 4.714, 28.68], [4.162, 1.837, 28.68], [1.38, 4.714, 28.68], [1.38, 1.837, 28.68], [2.771, 3.275, 28.68], [2.771, 6.153, 28.68], [5.553, 3.275, 28.68], [5.553, 6.153, 28.68]]}, "run_times": ["search of a film's placings with PET-MAD (72 atoms): 45 s on 16 vCPUs (Intel Xeon).", "r²SCAN+rVV10 relaxation of a slab, 5 runs (32 to 72 atoms): 57 to 216 s each on 16 vCPUs (AMD EPYC).", "r²SCAN+rVV10 levels of a slab (72 atoms): 52 s on 16 vCPUs (AMD EPYC)."]}